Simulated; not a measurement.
{"formula": "ScAsSe", "space_group": "Pnma", "property": "surface energy and band edges", "of": {"face": "(1 0 2)", "terminations": ["As, with Se at 0.35 Å beneath it as cut", "As, with Se at 0.35 Å beneath it as cut"]}, "method": {"name": "r²SCAN on a slab", "program": "dft"}, "notes": ["The cut parts a slightly buckled plane of atoms, and a face that ends in the whole plane can have very different values.", "The slab's two sides end in the same planes, but their atoms may lie differently, so its energy and stress are their means, and any pair of numbers has one for each.", "The slab is bare and stoichiometric. A learned potential (PET-OMat) chose its cut and starting positions, from which r²SCAN relaxed it."], "caution": "Some of these results are doubtful; see the notes after them.", "values": {"mean_surface_energy_J_per_m2": null, "ionisation_energy_eV": null, "electron_affinity_eV": null}, "structure": {"cell": {"a": 6.941, "b": 3.717, "c": 9.21}, "sites": [["Sc", "4c", 0.2229, 0.25, 0.164], ["As", "4c", 0.1069, 0.25, 0.4592], ["Se", "4c", 0.076, 0.25, 0.8462]], "relaxed_in": "r²SCAN", "starting_structure": "a calculated one from the Alexandria database", "slab": {"atoms": 72, "thickness_A": 11.5, "surface_cell": {"a": 7.43, "b": 17.07, "gamma": 77.4}}}, "ground_state": {"method": "r²SCAN", "program": "dft", "energy_above_hull_meV_per_atom": 87, "magnetic_order": "none"}, "notes_on_the_results": {"notes": ["More than 3.5 Å below the face, neighbouring atoms move 0.8 Å against each other as the slab relaxes, so it may no longer be a piece of this crystal. So its figures are unreliable, and none is given as a value.", "The cut breaks 9.7 Sc–As (2.84 to 2.90 Å), 9.7 Sc–Se (2.87 to 3.10 Å) and 3.2 As–As (2.49 Å) bonds per nm², besides 6.5 As–Se (3.06 Å) contacts, for the two new faces together.", "The remaining notes are on the crystal's structure and ground state.", "Another structure of this formula, one built by analogy in space group P4/nmm, lies 24 meV per atom below the crystal.", "In r²SCAN, a gap as narrow as this crystal's is often half the real one, or less."], "on_the_method": {"known_error": "None applies, since it gives no value."}}, "run_times": {"this_property": ["The learned potential PET-OMat, first guess at the structure, which DFT may not use (12 atoms): 8 s on 4 vCPUs (Intel Xeon).", "The learned potential PET-OMat, screening and relaxations of candidate slabs, 3 runs (at most 128 atoms): from 35 s (1 face) to 3.6 min (14 faces) on 16 vCPUs, summing to 5.5 min.", "r²SCAN single point, 10 runs: from 10 s (24 atoms, 24 k-points, cell with vacuum) to 4.1 min (72 atoms, 32 k-points, cell with vacuum) on 16 vCPUs, summing to 17 min.", "r²SCAN single point, 5 runs: from 18 s (12 atoms, 160 k-points) to 65 s (24 atoms, 40 k-points, cell with vacuum) on 4 vCPUs (Intel Xeon), summing to 2.7 min.", "r²SCAN relaxation in a fixed cell, 5 runs (cell with vacuum): from 28 s (24 atoms, 24 k-points, 7 steps) to 5.5 min (72 atoms, 6 k-points, 16 steps) on 16 vCPUs, summing to 11 min.", "r²SCAN single point with band energies (36 atoms, 40 k-points, bands at 26 k-points, cell with vacuum): 58 s on 16 vCPUs (AMD EPYC).", "r²SCAN single point with band energies, 2 runs (12 atoms, bands at 1 k-point): 16 s (72 k-points) and 18 s (108 k-points) on 4 vCPUs (Intel Xeon).", "HSE06 single point with band energies (12 atoms, 72 k-points, bands at 5 k-points): 35 s on 16 vCPUs (AMD EPYC).", "HSE06 single point with band energies (12 atoms, 72 k-points, bands at 1 k-point): 38 s on 16 vCPUs (AMD EPYC).", "HSE06 single point (24 atoms, 15 k-points, cell with vacuum): 60 s on 16 vCPUs (AMD EPYC).", "Together these used 10 vCPU-hours.", "These runs were for 5 cuts of its faces together."]}}